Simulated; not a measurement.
{"formula": "CeAsOSe2", "space_group": "P2_1/m", "property": "orbital make-up of the electronic states", "method": {"name": "r²SCAN, with Löwdin's projections of the states", "program": "our DFT code", "known_error": "In our tests on 61 crystals, our DFT code and VASP agreed within 0.05 eV on a centre and 1 point on a share nine times in ten, but another choice of orbitals often changes a share by 10 to 60% of itself, and typically moves a centre by 0.1 eV, or by 0.3 for an early metal's d and 0.7 for a metal's p."}, "notes": ["Our DFT code projects the states on free atoms' orbitals, made orthogonal by Löwdin's method, and our own script averages over energy, so counts and shares are approximate.", "A shell's centre is the mean energy of the middle 80% of its filled states, over all its element's atoms, and its marks are the means around their 10% and 90% points. Its count includes its share of the bonds, so a formally empty shell has one too.", "What a shell has below the lowest energy that is counted, as in the 2s bands of N, O and F, is left out, so its count can be short.", "Energies are from the Fermi level, and states are counted down to −12 eV, or −17 for As 4s. A shell may have gaps between its marks, so its centre is a mean and needn't be a level. Weight in a distant band can pull a mark far out, and the centre too.", "Densities of states are of both spins, and are converged to about 5%, except beside narrow peaks and in dips. Those at the Fermi level are averaged over about 0.1 eV, so beside a steep edge they take in its tail.", "The rest of the states lies in shells that aren't named, such as most elements' outer s, or in no orbital, as between the atoms. Most metals' empty p shells aren't projected on, so their neighbours' counts and shares take in part of that weight.", "The d shell of Ce is wide enough to take in part of the neighbours' states, so its weight in the filled states and at the Fermi level can be too high.", "These states are calculated without spin–orbit coupling, which would split Ce 4f and Se 4p.", "The remaining notes are on the crystal's structure and ground state.", "r²SCAN leaves the 4f electron of trivalent Ce at the Fermi level, which can make an insulator a metal. A partly filled 4f shell has several states in r²SCAN, and a calculation can end in one that is up to 0.1 eV per atom above the lowest.", "r²SCAN can give a metal moments that are too large, or that the real one lacks, and can choose the wrong order."], "caution": "The crystal's structure or ground state is in some doubt; see the notes after the results.", "values": {"filled_shells": {"Ce 5d": {"electrons_per_atom": 1.3, "centre_eV": -4.52, "lower_mark_eV": -5.6, "upper_mark_eV": -2.3}, "Ce 4f": {"electrons_per_atom": 1.1, "centre_eV": -0.76, "lower_mark_eV": -4.1, "upper_mark_eV": 0.0}, "As 4s": {"electrons_per_atom": 1.8, "centre_eV": -11.23, "lower_mark_eV": -15.1, "upper_mark_eV": -4.2}, "As 4p": {"electrons_per_atom": 2.5, "centre_eV": -4.26, "lower_mark_eV": -5.8, "upper_mark_eV": -1.9}, "O 2p": {"electrons_per_atom": 4.7, "centre_eV": -4.44, "lower_mark_eV": -5.3, "upper_mark_eV": -3.3}, "Se 4p": {"electrons_per_atom": 4.3, "centre_eV": -3.2, "lower_mark_eV": -5.8, "upper_mark_eV": -1.7}}, "states_at_the_fermi_level_per_eV_per_atom": 0.67, "mean_states_per_eV_per_atom_in_ranges_from_the_fermi_level": {"−1.5 to 0 eV": 0.19, "−0.3 to 0 eV": 0.61, "0 to 0.3 eV": 0.2, "0 to 1.5 eV": 1.03}, "shares_at_the_fermi_level_percent": {"Ce 4f": 88, "As 4p": 5, "Se 4p": 3, "Ce 5d": 1, "O 2p": 1, "the rest": 1}, "states_at_the_fermi_level_per_eV_per_atom_of_its_element": {"Ce 5d": 0.037, "Ce 4f": 2.95, "As 4s": 0.014, "As 4p": 0.16, "O 2p": 0.036, "Se 4p": 0.048}}, "structure": {"cell": {"a": 4.047, "b": 3.959, "c": 13.899, "beta": 91.58}, "sites": [["Ce", "2e", 0.2434, 0.25, 0.4105], ["As", "2e", 0.3168, 0.25, 0.8671], ["O", "2e", 0.7505, 0.25, 0.499], ["Se", "2e", 0.2662, 0.25, 0.6937], ["Se", "2e", 0.3033, 0.25, 0.1137]], "relaxed_in": "r²SCAN", "starting_structure": "a calculated one, made by putting other elements into a structure from the Materials Project or the Crystallography Open Database and relaxing it with the learned potential PET-OMat"}, "ground_state": {"method": "r²SCAN", "program": "our DFT code", "energy_above_hull_meV_per_atom": 15, "magnetic_order": "ferromagnetic", "kind_of_order_is_decided_in_this_method": false}, "notes_on_the_results": {"notes": ["Within 1.5 eV of the Fermi level the density of states, per eV and atom and averaged over about 0.1 eV, is highest (4.20) at the upper end of that range. Unaveraged, it is under 0.002, as in a gap or a very light band, from about −1.01 to −0.56 eV.", "The remaining notes are on the crystal's structure and ground state.", "The crystal's relaxation began in space group P4/nmm with 10 atoms in the primitive cell, and didn't keep that symmetry.", "The magnetic order is undecided, since the lowest states are too close to rank with confidence."]}, "run_times": {"this_property": ["Our DFT code, r²SCAN single point with density of states, with its SCF unconverged (20 atoms, 135 k-points, 680-point k-mesh for the density of states, spin-polarised): 12 min on 16 vCPUs (Intel Xeon).", "Our DFT code, r²SCAN single point with density of states (20 atoms, 135 k-points, 680-point k-mesh for the density of states, spin-polarised): 6.5 min on 32 vCPUs (Intel Xeon).", "Together these used 6.7 vCPU-hours."]}}